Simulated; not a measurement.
{"formula": "C5H8O3S2", "space_group": "P2_1/c", "property": "effective masses", "method": {"name": "r²SCAN+rVV10 without spin–orbit coupling or phonons, as the bare bands' conductivity masses, averaged over each edge's carriers at 300 K", "program": "The DFT code and BoltzTraP2 26.3.1"}, "notes": ["A carrier's mass is the harmonic mean over directions.", "The distance to the next band is the least at one k-point, among the states within 0.1 eV of the edge.", "Values are capped at 50 mₑ. A heavier mass is only rough, and the interpolation's noise can make it far too light.", "Coordinates of k are in the reciprocal axes of the conventional cell.", "The remaining notes are on the crystal's structure and ground state.", "In a crystal of molecules, the gap in r²SCAN+rVV10 was typically 35 to 45% narrower than by G₀W₀ in our tests."], "caution": "Some of these results are doubtful; see the notes after them.", "structure": {"cell": {"a": 4.641, "b": 14.476, "c": 11.655, "beta": 100.96}, "sites": [["C", "4e", 0.0268, 0.0822, 0.2105], ["C", "4e", 0.1746, 0.5046, 0.6808], ["C", "4e", 0.1918, 0.2116, 0.5007], ["C", "4e", 0.347, 0.1202, 0.5033], ["C", "4e", 0.3523, 0.6819, 0.3887], ["H", "4e", 0.0198, 0.562, 0.666], ["H", "4e", 0.0067, 0.2105, 0.4263], ["H", "4e", 0.0836, 0.5734, 0.2153], ["H", "4e", 0.1028, 0.2193, 0.5802], ["H", "4e", 0.1771, 0.1408, 0.2282], ["H", "4e", 0.2689, 0.005, 0.1028], ["H", "4e", 0.3505, 0.523, 0.7535], ["H", "4e", 0.3192, -0.0051, 0.5531], ["O", "4e", 0.1978, 0.6052, 0.3909], ["O", "4e", 0.2295, 0.0579, 0.5617], ["O", "4e", 0.4528, 0.6047, 0.0494], ["S", "4e", 0.3207, 0.7422, 0.7822], ["S", "4e", 0.4025, 0.1891, 0.9773]], "relaxed_in": "r²SCAN+rVV10", "starting_structure": "a measured one from the Crystallography Open Database"}, "values": {"electron_mass_mₑ": 2.5, "electron_masses_by_direction_mₑ": {"at 2° from c": 1.1, "at 2° from the normal to the bc plane": 5.7, "along b": 10}, "electron_density_of_states_mass_mₑ": 3.3, "effective_density_of_conduction_states_at_300_K_per_cm3": 1.5e+20, "conduction_bottom_at": "zone-boundary point k = (0.5, 0, 0)", "distance_to_the_next_conduction_band_eV": 0.0, "hole_mass_mₑ": 4.0, "hole_masses_by_direction_mₑ": {"at 25° from [101]": 1.4, "at 22° from [10−1]": 21, "along b": "over 50"}, "hole_density_of_states_mass_mₑ": 10, "effective_density_of_valence_states_at_300_K_per_cm3": 8.5e+20, "valence_top_at": "Γ", "distance_to_the_next_valence_band_eV": 0.0}, "ground_state": {"method": "r²SCAN+rVV10", "program": "dft", "energy_above_hull_meV_per_atom": 175, "magnetic_order": "none"}, "notes_on_the_results": {"notes": ["Holes, whose edge lies at Γ: 1.45 mₑ at 25° from [101], 20.8 at 22° from [10−1] and 120 along b, with a harmonic mean of 4.01. Their density-of-states mass, with all bands and valleys, is 10.5 mₑ. At the edge's own wavevector, the next band lies 0.01 eV lower. Among the states within 0.1 eV of the edge, that vertical distance falls to zero.", "The interpolation failed our checks on a uniform k-mesh of 81 points, so these masses are from one of 234, with any finer points near the band edges.", "The remaining notes are on the crystal's structure and ground state.", "Its volume ends 6% smaller than in the measured structure from which it began. The calculation leaves out thermal and zero-point expansion."], "on_the_method": {"known_error": "We have no test on crystals of molecules or on bands as narrow as its holes', whose masses depend strongly on the functional, and whose real carriers often hop as small polarons."}}, "run_times": {"this_property": ["r²SCAN+rVV10 single point with band energies, 13 runs (72 atoms, 20 k-points): from 12 s (bands at 1 k-point) to 4.4 min (bands at 600 k-points) on 16 vCPUs (Intel Xeon), summing to 29 min.", "BoltzTraP2, band interpolation and Boltzmann transport (72 atoms, 12 bands, 469 irreducible k-points): 4 s on 4 vCPUs (Intel Xeon).", "BoltzTraP2, band interpolation and Boltzmann transport (72 atoms, 12 bands, 1,908 irreducible k-points): 79 s on 32 vCPUs (AMD EPYC).", "Together these used 8.5 vCPU-hours."]}}